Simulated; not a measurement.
{"formula": "SrMg3Au3", "space_group": "P6_3/m", "property": "electric field gradients and quadrupole couplings", "method": {"name": "r²SCAN", "program": "dft", "known_error": "These runs use's own PAW data, which differ from the ground state's."}, "notes": ["The gradients are for atoms at rest. Vzz is the tensor's principal value of largest size. A coupling is the size of eQVzz/h, for the isotope's tabulated quadrupole moment Q (Stone, IAEA, INDC(NDS)-0833, 2021).", "Spin–orbit coupling is left out, which can move the gradients at and beside Au. In our tests it moved some heavy elements' by next to nothing, and Bi's in Bi₂Se₃ by over half."], "caution": "Some of these results are doubtful; see the notes after them.", "structure": {"cell": {"a": 9.087, "c": 4.519}, "sites": [["Sr", "2c", "1/3", "2/3", 0.25], ["Mg", "6h", 0.2796, 0.0396, 0.25], ["Au", "6h", 0.4312, 0.3836, 0.25]], "relaxed_in": "r²SCAN", "starting_structure": "a calculated one from the Alexandria database"}, "values": {"sites": {"Sr": {"Vzz_1e21_V_per_m2": 1.79, "asymmetry": 0.0, "isotope": "87Sr", "quadrupole_coupling_size_MHz": 13.2, "highest_NQR_line_MHz": 2.2}, "Mg": {"Vzz_1e21_V_per_m2": 1.44, "asymmetry": 0.19, "isotope": "25Mg", "quadrupole_coupling_size_MHz": 6.95, "highest_NQR_line_MHz": 2.07}, "Au": {"Vzz_1e21_V_per_m2": 28.8, "asymmetry": 0.22, "Vzz_axis": "at right angles to c", "isotope": "197Au", "quadrupole_coupling_size_MHz": 381, "highest_NQR_line_MHz": 192}}}, "ground_state": {"method": "r²SCAN", "program": "dft", "energy_above_hull_meV_per_atom": 80, "magnetic_order": "none"}, "notes_on_the_results": {"notes": ["By Löwdin's projections in the DFT code, Au's d orbitals hold 9.78 electrons, and dxy + dx²−y² − (dxz + dyz)/2 − dz² is −0.01, with z along the axis of Vzz. These counts move charge from anions to cations, so they compare only between sites with like neighbours, and to about 0.03 electron. A positive imbalance makes Vzz more positive, but uneven p orbitals, which aren't counted, often outweigh it.", "The gradient at Au is less sure than the known error says. Those of linear gold(I) were 11 to 38% too small, and those of square-planar gold(III) up to 1.9 mm/s off, most of all where the measured one is near zero.", "At Sr and Mg, a coarser mesh of k-points may change the gradient by up to a quarter, or by 0.04 × 10²¹ V/m² where it is small."]}, "run_times": {"this_property": ["r²SCAN single point with electric field gradients (14 atoms, 686 k-points): 53 s on 4 vCPUs (Intel Xeon).", "r²SCAN single point with electric field gradients on a coarser k-mesh as a check (14 atoms, 396 k-points): 88 s on 4 vCPUs (Intel Xeon).", "r²SCAN single point (14 atoms, 396 k-points): 20 s on 16 vCPUs (Intel Xeon).", "Together these used 15 vCPU-minutes."]}}